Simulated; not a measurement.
{"step": "SiH2I* → SiHI* + H*", "face": "CoSi₂(110)", "about": "Part of a network of reactions for the thermal atomic layer deposition of CoSi2 on itself. The slab was cut from the crystal at rev-vdW-DF2's lattice (a = 5.349 Å), and is 7.6 Å thick, with its lowest 60% of atoms held and Co and Si outermost. In rev-vdW-DF2 its surface energy is 16% above that of the lowest face that was tried, (111), at chemical potentials midway between those of the film's equilibria with its two neighbouring solids. In rev-vdW-DF2's tests of this slab with Cl, CO and an adatom, a finer k-mesh than the energies' moved an energy of adsorption by up to 0.03 eV (1.8%), a wider cell (where the site was the same) by 0.02 eV (1.3%), and more held layers by 0.03 eV (1.8%), where the percentages are of those energies' mean size.", "method": "Plane-wave PAW DFT in our DFT code. rev-vdW-DF2 made the structures and vibrations, from starts that learned potentials proposed, and r²SCAN+rVV10, optB88-vdW and RPBE are single points on those structures. optB88-vdW is close kin to rev-vdW-DF2, so their agreement shows little, and RPBE has no dispersion, so it binds large fragments too weakly. A star marks what is adsorbed. Each fragment is alone in its cell on a clean face, where a film that grows is crowded and rough. Energies are electronic, with no zero-point energy unless they say so. The slab is Co30Si60, with its lowest 54 atoms held, in a cell of 1.21 nm² by 25 Å, with a dipole correction. Its k-mesh is 2×2 shifted for structures and 3×3 shifted for energies, which are extrapolated from a Gaussian smearing of 0.2 eV. Each energy had a search for lower electronic states. rev-vdW-DF2's also tested for a magnet, and the other methods have spin only where it found one. Wavenumbers are with the slab held still, so by the reduced mass the stretch of a bond to one of its atoms is too low, by up to about half where that atom is much the lighter. Reactants and products are each at their lowest found, and apart, from runs that aren't among those timed here. Atoms count as bonded within 1.22 times the sum of their covalent radii plus 0.1 Å, and hollows of different stacking aren't told apart.", "search": "The learned potential PET-MAD began 18 scans and 40 guesses with the bonds half made, and refined the lowest, which it also tried at 24 other places. Another learned potential climbed from 32 copies of the lowest tops. DFT tried 4 of the lowest paths, and a lower one may exist. Moves between sites and conformers are taken to be faster than the step. One calculator jumped between all these structures, which is the likely cause of any warning on its trajectory's energy.", "known_errors": ["Against 15 barriers of small molecules on Ru, Rh, Ir and NiAl, derived from measurements (three are those of functionals that match molecular beams, one of them RPBE), the mean absolute error was 0.41 eV (46% of the mean size) in rev-vdW-DF2, 0.50 (55%) in r²SCAN+rVV10, 0.35 (39%) in optB88-vdW and 0.16 (18%) in RPBE. On average rev-vdW-DF2 put the 7 from the gas 0.56 eV (77%) too low, the 5 splittings on the surface 0.29 eV (31%) too low and the 3 recombinations 0.28 eV (22%) too high. In rev-vdW-DF2, 29 differences between them of over 0.2 eV (0.87 on average) were 58% off, and 86% had the right sign. So rev-vdW-DF2 missed our pass mark (0.2 eV and 25%, with differences under 50% off and 85% right in sign). RPBE met it. Trends between faces are barely tested. No measured case had a halogen, a precursor or a large ligand, or was on Mo or a silicide.", "A random 162 steps were searched again on PET-MAD alone, about three times as hard and from another seed. In rev-vdW-DF2 its top was over 0.1 eV lower (about 14% of a typical barrier) in 24, and that much higher in 11. Only 10 of the lower ones were converged saddles that lead to the products, and those were at most 0.5 eV lower.", "As a test of the program alone, VASP made r²SCAN+rVV10 single points on the same structures for 1099 steps of smaller fragments without spin. Its barriers differed from our DFT code's by a mean 0.004 eV (0.6% of their mean size), and by at most 0.03."], "outcome": "The top is a saddle that was converged on DFT's forces, with a negative curvature along its mode. DFT relaxations from its two sides gave the structures before and after it. Those could stop at 0.05 eV/Å, so either may be a shelf and no true minimum.", "top_above_the_reactants_eV": {"rev-vdW-DF2": 0.14, "r²SCAN+rVV10": 0.04, "optB88-vdW": 0.19, "RPBE": 0.16, "range": "0.15 eV, 113% of their mean size (0.15 eV without RPBE)"}, "reaction_energy_eV": {"rev-vdW-DF2": 0.0, "r²SCAN+rVV10": -0.13, "optB88-vdW": 0.09, "RPBE": 0.12, "range": "0.25 eV, of values near zero (0.22 eV without RPBE)", "signs": "differ"}, "rates": {"about": "By transition-state theory, at kT/h over the highest in free energy of the top and the two sides, with no tunnelling, diffusion or count of equivalent paths. Where two fragments meet, a constant is per site, and is to be multiplied by both coverages. The adsorbate's atoms vibrate harmonically on a rigid slab, with imaginary modes and those under 50 cm⁻¹ raised to that, which understates the entropy of what is loosely bound.", "°C": [200, 300, 400], "forward": {"rev-vdW-DF2_zero_point_change_to_the_top_eV": -0.06, "rev-vdW-DF2_prefactor_over_the_top_at_300_°C_per_s": "4.5e+12", "log10_rate_constant_per_s": {"rev-vdW-DF2": [11.8, 12.0, 12.1], "r²SCAN+rVV10": [12.8, 12.8, 12.8], "optB88-vdW": [11.3, 11.5, 11.7], "RPBE": [11.5, 11.8, 11.9], "range": [1.5, 1.3, 1.1], "range_without_RPBE": [1.5, 1.3, 1.1]}}, "backward": {"rev-vdW-DF2_zero_point_change_to_the_top_eV": -0.03, "rev-vdW-DF2_prefactor_over_the_top_at_300_°C_per_s": "9.1e+12", "log10_rate_constant_per_s": {"rev-vdW-DF2": [11.7, 12.0, 12.1], "r²SCAN+rVV10": [11.4, 11.7, 11.9], "optB88-vdW": [12.1, 12.3, 12.4], "RPBE": [12.7, 12.8, 12.9], "range": [1.3, 1.1, 1.0], "range_without_RPBE": [0.7, 0.6, 0.5]}}}, "in_rev-vdW-DF2": {"apart": {"SiH2I*": "Si to 1 Co; I to 1 Co", "H*": "H to 1 Co and 1 Si", "SiHI*": "Si to 1 Co and 2 Si; I to 1 Co"}, "along_the_path": {"before": {"eV_against_the_top_on_the_structures_mesh": -0.11, "parting_Si1–H3_Å": 1.7, "bonded": "Si to 1 Co and 1 Si; H to 1 Co"}, "top": {"eV_against_the_top_on_the_structures_mesh": 0.0, "parting_Si1–H3_Å": 2.28, "bonded": "Si to 1 Co and 1 Si; H to 1 Co"}, "after": {"eV_against_the_top_on_the_structures_mesh": -0.03, "parting_Si1–H3_Å": 2.69, "bonded": "Si to 1 Co and 1 Si; H to 1 Co and 1 Si"}}, "at_the_top": {"bonds_to_the_slab_Å": {"Si1–Co(s)": [2.21], "Si1–Si(s)": [2.34], "H3–Co(s)": [1.53]}, "own_bonds_Å": {"Si1–H2": 1.49, "Si1–I4": 2.54}, "bader_charge_e": -0.06, "bader_charges_e": {"Si1": 1.17, "H2": -0.61, "H3": -0.19, "I4": -0.43}, "work_function_eV": {"clean": 5.09, "with_it": 4.93}, "d_band_centre_of_the_bonded_atoms_when_clean_eV": -1.17, "largest_move_of_a_slab_atom_Å": 0.18, "wavenumbers_cm-1": "423i 25 26 74 215 245 376 412 507 691 1803 2133", "structure_Å": "Si1 0.00 0.00 1.88; H2 0.28 0.83 3.09; H3 2.20 -0.34 1.36; I4 -1.23 -1.98 2.88; Co(s) 1.32 -0.21 0.12; Si(s) -0.75 1.23 0.03"}}, "run_times": ["a search for a fragment's poses with the learned potential PET-MAD (94 atoms): 336 s on 16 vCPUs (Intel Xeon).", "a search for a step's saddles with the learned potential PET-MAD (94 atoms): 496 s on 16 vCPUs (AMD EPYC).", "rev-vdW-DF2 search for a saddle and its ends in our DFT code, with the learned potential PET-MAD choosing the steps, 2 runs (94 atoms): 389 to 1,894 s each on 16 vCPUs (Intel Xeon).", "rev-vdW-DF2 relaxation of a slab in our DFT code (90 atoms): 25 s on 16 vCPUs (AMD EPYC).", "rev-vdW-DF2 single point on a slab in our DFT code, with a search for lower electronic states, 3 runs (90 to 94 atoms): 59 to 470 s each on 16 vCPUs (AMD EPYC, Intel Xeon).", "r²SCAN+rVV10 single point on a slab in our DFT code, with a search for lower electronic states, 2 runs (90 to 94 atoms): 132 to 175 s each on 16 vCPUs (AMD EPYC).", "optB88-vdW single point on a slab in our DFT code, with a search for lower electronic states, 2 runs (90 to 94 atoms): 64 to 154 s each on 16 vCPUs (Intel Xeon).", "RPBE single point on a slab in our DFT code, with a search for lower electronic states, 2 runs (90 to 94 atoms): 31 to 38 s each on 16 vCPUs (AMD EPYC).", "searches for saddles and their ends with a learned potential, and not DFT (94 atoms): 17 s on one shared H100.", "rev-vdW-DF2 force constants of an adsorbate by finite differences in our DFT code (94 atoms): 368 s on 16 vCPUs (AMD EPYC)."]}